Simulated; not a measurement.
{"formula": "FeV2S4", "space_group": "C2/m", "property": "plasma frequency and Fermi velocity", "method": {"name": "r²SCAN", "program": "The DFT code and BoltzTraP2 26.3.1", "known_error": "In our tests on 28 metals, its plasma frequencies missed the measured ones by 13% in the median and were mostly too high, most of all in the magnets Fe and FeSn, at 1.7 and 2.6 times the measured."}, "notes": ["BoltzTraP2 interpolated the bands from 10180 irreducible k-points. The sums over the Fermi surface are at 300 K, without spin–orbit coupling, averaged over magnetic domains. The plasma frequency is Drude's, unscreened. All electrons are taken to have one mean free path λ, which isn't calculated. Correlations that make electrons heavier are left out.", "These are the figures of the magnetic order that is given, and can change much with that order.", "The remaining notes are on the crystal's structure and ground state.", "r²SCAN can give a metal moments that are too large, or that the real one lacks, and can choose the wrong order."], "caution": "Some of these results are doubtful; see the notes after them.", "values": {"plasma_frequency_eV": 0.78, "rms_fermi_velocity_1e5_m_per_s": 1.75, "resistivity_times_mean_free_path_1e-16_ohm_m2": 156, "lowest_plasma_frequency_eV": 0.39, "highest_plasma_frequency_eV": 1.18, "resistivity_times_mean_free_path_along_best_axis_1e-16_ohm_m2": 73.4, "resistivity_times_mean_free_path_along_worst_axis_1e-16_ohm_m2": 468}, "structure": {"cell": {"a": 12.507, "b": 3.468, "c": 6.036, "beta": 117.24}, "sites": [["Fe", "2a", 0, 0, 0], ["V", "4i", 0.2561, 0, 0.2886], ["S", "4i", 0.1172, 0, 0.4513], ["S", "4i", 0.365, 0, 0.0255]], "relaxed_in": "r²SCAN", "starting_structure": "a calculated one from the Materials Project"}, "ground_state": {"method": "r²SCAN", "program": "dft", "energy_above_hull_meV_per_atom": 25, "magnetic_order": "antiferromagnetic"}, "notes_on_the_results": {"notes": ["The plasma frequency is 1.18 eV at 28° from the normal to the bc plane, 0.52 along b and 0.39 at 28° from c, with a root mean square of 0.78.", "The resistivity times λ is 73.4 × 10⁻¹⁶ Ω m² at 28° from the normal to the bc plane, 294 along b and 468 at 28° from c, with a harmonic mean of 156.", "In this method it has few carriers, whose number rests on a slight overlap of the bands, so these figures are only rough.", "The remaining notes are on the crystal's structure and ground state.", "In its magnetic order, a distortion strains the crystal by up to 1.1% and shifts atoms by up to 0.04 Å, which is averaged out in the structure that is given.", "The ground state's bands, in r²SCAN, touch or overlap only slightly, and that functional can close a real gap."]}, "run_times": {"this_property": ["r²SCAN single point with band energies, 27 runs (14 atoms, 392 k-points, spin-polarised): from 47 s (bands at 320 k-points) to 3.5 min (bands at 722 k-points) on 16 vCPUs, summing to 37 min.", "BoltzTraP2, band interpolation and Boltzmann transport, 3 runs (14 atoms, 10 bands): from 4 s (172 irreducible k-points) to 7 s (1,276 irreducible k-points) on 4 vCPUs (AMD EPYC), summing to 15 s.", "BoltzTraP2, band interpolation and Boltzmann transport, 2 runs (14 atoms, 10 bands): 81 s (3,611 irreducible k-points) and 4.4 min (10,180 irreducible k-points) on 32 vCPUs (AMD EPYC).", "Together these used 13 vCPU-hours."]}}